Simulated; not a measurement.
{"material": "amorphous SiO₂/largely crystalline HfO₂ with an oxide layer of 75% La and 25% Dy", "family": "dipole layers between amorphous silica and largely crystalline hafnia", "design": {"dopant": "La", "codopant": "Dy", "share": 25}, "added_cations_1e14_per_cm2": {"Dy": 1.81, "La": 5.44}, "method": "Learned potentials made this structure. NEP89 quenched the two films, and PET-MAD relaxed them, and then, with every mass set to 25 u, melted the middle of the stack at 5000 K, held it at 3200 K for 4.5 ps, cooled it to 1400 K in 9 ps and then to 100 K, and relaxed it. r²SCAN in our DFT code at 500 eV (PAW, Γ point, dipole correction) then relaxed it for up to 12 steps, towards 0.12 eV/Å. Atoms tagged 0 stayed where the potentials put them, and those tagged 2 moved as one body. The undoped stacks' and crystalline oxides' values were calculated beforehand in our DFT code, with the same PAW files. A threshold shift is the vacuum step of a blank, which is the same stack with a layer of HfO₂, less this stack's. The learned potential is poor for open 4f shells, so it melted Y in place of Dy, and only the DFT relaxation tells the two apart. There Dy is trivalent, with its 4f electrons held in the core, so their levels are left out of the gap.", "check_against_measurements": "This method missed its check: for six elements, differences between mean shifts were 0.32 V off, where 0.25 was allowed and predicting no change gives 0.44. That supports a large change's direction, and not its size. The other quantities are unchecked. Measured with Dy alone, in other stacks: about −0.25 V from a 1 nm cap, of which an unknown share reached the interface (Van Elshocht et al., Journal of Vacuum Science and Technology B 27, 209, 2009).", "limits": "There is no silicon channel, gate metal or fixed charge, and the layer was put at the interface by hand. The potentials have no explicit long-range electrostatics. PET-MAD's energies favour large dipoles more than r²SCAN's do, so it probably exaggerates differences between layers. The slab's free faces can set its gap. The melt's height is fixed by an assumed volume for each oxide, which the added thickness mostly repeats.", "note": "This is one small glass. Its step scatters from glass to glass by 0.6 to 1.2 V, depending on the layer, so only the mean of many is a prediction. A state's shares are as our DFT code divides it among the atoms, and another division would give other shares.", "caution": "Some of these results are doubtful; see the notes after them.", "zero_of_the_shifts": "The blank only adds HfO₂ to HfO₂, which should shift nothing, yet its vacuum step lies 0.26 ± 0.05 V from that of the stack with no layer, for an unknown cause. So the zero of these shifts is unsure by about that much, and those from the blank were mostly more negative than the measured ones.", "threshold_shift_of_all_cells_V": {"mean": -0.62, "standard_error": 0.06, "cells": 127, "mean_from_the_stack_with_no_layer": -0.359}, "r2SCAN": {"vacuum_step_hafnia_less_silica_eV": -0.65, "slab_gap_eV": 3.407, "highest_filled_state_shares": {"Si": 0.0, "O": 0.94, "Hf": 0.06, "La": 0.0, "Dy": 0.0}, "lowest_empty_state_shares": {"Si": 0.0, "O": 0.47, "Hf": 0.52, "La": 0.0, "Dy": 0.01}, "threshold_shift_V": -0.51, "largest_force_left_eV_per_angstrom": 0.085, "dopants": {"Dy": {"effective_coordination_number": 5.18, "oxygen_bond_angstrom": 2.296, "share_of_its_oxygens_on_Si": 0.58, "share_of_its_oxygens_on_Hf": 0.5}, "La": {"effective_coordination_number": 5.17, "oxygen_bond_angstrom": 2.425, "share_of_its_oxygens_on_Si": 0.55, "share_of_its_oxygens_on_Hf": 0.69}}, "Si_O_Si_bridges": 36, "oxygens_on_one_Si": 24, "O_O_bonds": 0}, "structure_from_the_learned_potentials": {"cell_angstrom": [10.5, 10.5, 30.0], "elements": "Si Si O O Si O Si O Si Si O O O O O O Si O O Si O O Si O O O O O Si O O O O Si O O Si Si O O Si O Si Si O O Si Si O O O O O O Si O O O O O O O Si O O Si O Si Si O O Si O O O O O O Hf O Hf O O O Hf O O O O O O O Hf O O Hf O O O Hf O Hf Hf Hf Hf O Hf O Hf Hf O Hf O O O O O Hf O O Hf Hf O O Hf Hf O O O O O O O O O Hf Hf O O O Hf O Hf Hf O O O O La O La La O La O Dy O O O Dy O La La O", "tags": "01010000111000011101111001001111111001100001110001010110001110011110111022211112211121111122122211112122122121122121211221212111121112221121111211111111111111111111", "positions_angstrom": [[4.026, 0.804, 6.292], [8.878, 4.493, 10.746], [7.85, 9.579, 5.446], [8.344, 5.9, 11.204], [6.425, 9.243, 6.203], [7.815, 1.216, 8.66], [9.622, 6.257, 6.121], [5.628, 2.714, 8.939], [5.23, 7.902, 11.364], [2.656, 2.517, 10.813], [1.798, 6.096, 9.247], [0.784, 2.546, 5.601], [5.471, 4.987, 5.652], [0.204, 5.222, 5.42], [9.85, 6.064, 7.74], [5.017, 9.45, 11.308], [7.039, 2.268, 9.651], [1.138, 10.492, 9.843], [6.724, 6.075, 7.713], [5.806, 6.474, 8.991], [10.32, 4.664, 9.969], [3.507, 3.894, 10.405], [3.073, 7.035, 9.622], [9.876, 7.841, 5.774], [8.093, 5.905, 5.611], [3.884, 6.909, 11.086], [2.8, 4.302, 5.54], [1.184, 4.244, 7.614], [8.23, 5.911, 15.639], [7.093, 1.668, 11.136], [2.445, 8.51, 9.729], [2.409, 2.038, 9.264], [5.945, 2.668, 14.356], [4.639, 3.959, 9.25], [5.625, 5.108, 9.842], [3.598, 0.368, 7.825], [8.024, 10.09, 8.569], [1.237, 9.058, 10.665], [6.344, 7.539, 10.105], [4.524, 2.376, 6.136], [1.084, 0.961, 5.904], [5.212, 10.276, 5.819], [9.383, 9.387, 6.016], [8.789, 10.183, 14.365], [9.172, 10.075, 15.947], [3.632, 1.576, 11.612], [1.238, 4.073, 6.002], [2.177, 0.593, 8.614], [4.113, 4.438, 7.793], [4.451, 3.937, 16.187], [6.049, 7.687, 5.805], [1.596, 9.562, 12.18], [2.629, 0.649, 5.423], [8.356, 9.694, 10.103], [5.079, 2.509, 15.734], [6.734, 9.429, 7.806], [9.28, 9.691, 7.621], [1.032, 0.646, 7.492], [8.058, 3.563, 9.692], [1.213, 2.739, 11.521], [1.32, 7.517, 13.97], [10.432, 10.447, 5.322], [4.257, 4.004, 6.235], [7.29, 9.701, 14.001], [9.191, 3.541, 12.056], [9.556, 0.077, 17.481], [10.474, 8.102, 10.817], [0.467, 5.274, 8.634], [1.036, 9.08, 13.638], [7.86, 4.888, 14.399], [9.833, 9.204, 13.492], [6.55, 6.152, 6.118], [5.489, 9.788, 23.866], [7.954, 8.369, 22.523], [2.939, 9.912, 23.979], [4.752, 2.518, 19.596], [9.04, 1.124, 13.547], [0.28, 1.178, 22.02], [6.344, 1.463, 18.821], [10.462, 9.939, 24.022], [9.79, 1.365, 23.669], [4.359, 9.651, 14.193], [4.709, 6.63, 14.912], [7.257, 9.734, 20.271], [9.558, 4.702, 23.536], [3.781, 7.824, 19.103], [2.31, 2.871, 20.271], [1.456, 6.898, 20.326], [9.223, 6.043, 19.617], [0.315, 4.779, 21.775], [3.05, 6.569, 23.906], [7.979, 4.517, 22.352], [8.983, 2.874, 17.672], [0.554, 3.028, 23.815], [8.423, 6.394, 23.997], [6.71, 9.973, 22.296], [4.919, 8.92, 16.546], [6.635, 7.384, 18.25], [5.272, 5.01, 21.787], [1.02, 7.0, 15.997], [5.518, 1.313, 22.06], [5.618, 8.478, 19.609], [4.194, 8.251, 23.417], [1.884, 3.024, 22.29], [5.789, 8.322, 14.826], [2.706, 8.278, 22.003], [1.595, 9.975, 22.372], [4.957, 10.463, 19.319], [4.246, 1.065, 23.67], [3.168, 1.056, 19.61], [0.025, 8.337, 21.871], [9.616, 8.044, 23.574], [0.363, 6.454, 23.878], [5.294, 8.478, 21.675], [2.784, 4.816, 22.062], [1.935, 10.002, 20.188], [5.771, 1.755, 24.678], [7.317, 5.574, 18.925], [1.591, 10.026, 14.804], [8.641, 2.974, 24.378], [6.92, 6.343, 22.479], [4.008, 4.301, 20.123], [8.029, 0.884, 22.948], [2.689, 4.986, 18.794], [4.313, 4.952, 23.571], [0.615, 5.309, 19.355], [2.096, 5.439, 15.918], [2.26, 8.477, 16.896], [8.042, 5.092, 17.072], [3.47, 3.029, 23.74], [0.149, 3.948, 17.96], [7.047, 6.916, 20.578], [0.268, 3.498, 14.578], [5.542, 6.781, 23.853], [2.724, 1.16, 22.148], [1.677, 6.479, 22.308], [8.891, 3.14, 14.178], [10.056, 9.36, 18.456], [6.002, 4.308, 24.357], [7.516, 3.26, 19.042], [3.348, 10.093, 15.923], [9.783, 6.29, 15.464], [1.878, 8.36, 18.926], [6.831, 2.822, 23.438], [3.206, 4.336, 13.319], [7.34, 7.222, 15.509], [8.24, 0.842, 18.168], [2.789, 0.852, 17.724], [9.732, 1.349, 11.214], [6.068, 7.406, 12.673], [1.294, 4.914, 12.975], [5.318, 0.745, 12.731], [8.353, 2.532, 15.912], [1.945, 3.093, 16.428], [5.361, 5.131, 18.955], [8.953, 8.258, 20.124], [3.76, 1.572, 15.375], [10.495, 1.402, 17.373], [4.306, 7.006, 8.55], [8.392, 7.991, 11.485], [5.819, 1.757, 17.0], [4.22, 6.24, 17.135], [5.303, 4.974, 13.527], [0.701, 6.837, 18.016]]}, "structure_after_r2SCAN": {"cell_angstrom": [10.5, 10.5, 30.0], "elements": "Si Si O O Si O Si O Si Si O O O O O O Si O O Si O O Si O O O O O Si O O O O Si O O Si Si O O Si O Si Si O O Si Si O O O O O O Si O O O O O O O Si O O Si O Si Si O O Si O O O O O O Hf O Hf O O O Hf O O O O O O O Hf O O Hf O O O Hf O Hf Hf Hf Hf O Hf O Hf Hf O Hf O O O O O Hf O O Hf Hf O O Hf Hf O O O O O O O O O Hf Hf O O O Hf O Hf Hf O O O O La O La La O La O Dy O O O Dy O La La O", "tags": "01010000111000011101111001001111111001100001110001010110001110011110111022211112211121111122122211112122122121122121211221212111121112221121111211111111111111111111", "positions_angstrom": [[4.026, 0.804, 6.292], [8.845, 4.498, 10.667], [7.85, 9.579, 5.446], [8.308, 5.895, 11.148], [6.425, 9.243, 6.203], [7.815, 1.216, 8.66], [9.622, 6.257, 6.121], [5.628, 2.714, 8.939], [5.182, 7.946, 11.203], [2.66, 2.518, 10.799], [1.802, 6.065, 9.221], [0.784, 2.546, 5.601], [5.471, 4.987, 5.652], [0.204, 5.222, 5.42], [9.85, 6.064, 7.74], [4.968, 9.482, 11.062], [7.039, 2.291, 9.622], [1.127, 10.503, 9.821], [6.724, 6.075, 7.713], [5.782, 6.469, 8.948], [10.318, 4.668, 9.961], [3.523, 3.892, 10.405], [3.052, 7.06, 9.465], [9.876, 7.841, 5.774], [8.093, 5.905, 5.611], [3.823, 6.988, 10.931], [2.8, 4.302, 5.54], [1.184, 4.244, 7.614], [8.243, 5.744, 15.266], [7.041, 1.751, 11.122], [2.366, 8.516, 9.406], [2.441, 2.038, 9.246], [5.892, 2.599, 14.128], [4.637, 3.951, 9.238], [5.596, 5.124, 9.845], [3.598, 0.368, 7.825], [8.024, 10.09, 8.569], [1.207, 8.978, 10.464], [6.332, 7.563, 9.998], [4.524, 2.376, 6.136], [1.084, 0.961, 5.904], [5.212, 10.276, 5.819], [9.383, 9.387, 6.016], [8.805, 10.008, 14.059], [9.134, 9.865, 15.636], [3.627, 1.601, 11.625], [1.238, 4.073, 6.002], [2.177, 0.593, 8.614], [4.113, 4.438, 7.793], [4.247, 3.592, 16.068], [6.049, 7.687, 5.805], [1.74, 9.311, 11.964], [2.629, 0.649, 5.423], [8.332, 9.716, 10.104], [5.013, 2.297, 15.479], [6.734, 9.429, 7.806], [9.28, 9.691, 7.621], [1.032, 0.646, 7.492], [8.038, 3.597, 9.58], [1.183, 2.697, 11.429], [1.325, 7.353, 13.734], [10.432, 10.447, 5.322], [4.257, 4.004, 6.235], [7.357, 9.452, 13.601], [9.156, 3.505, 11.93], [9.544, -0.137, 17.16], [10.417, 8.068, 10.594], [0.467, 5.274, 8.634], [1.091, 8.911, 13.391], [7.685, 4.732, 14.103], [9.9, 9.084, 13.194], [6.55, 6.152, 6.118], [5.472, 9.543, 23.455], [7.938, 8.124, 22.112], [2.922, 9.667, 23.568], [4.724, 2.268, 19.211], [8.994, 0.974, 13.315], [0.261, 0.955, 21.611], [6.321, 1.201, 18.499], [10.445, 9.694, 23.611], [9.774, 1.12, 23.258], [4.386, 9.348, 13.938], [4.96, 6.296, 14.686], [7.228, 9.486, 19.858], [9.541, 4.458, 23.125], [3.739, 7.58, 18.767], [2.278, 2.611, 19.865], [1.404, 6.671, 19.948], [9.16, 5.797, 19.307], [0.297, 4.529, 21.347], [3.033, 6.324, 23.496], [7.962, 4.272, 21.941], [8.966, 2.634, 17.373], [0.537, 2.783, 23.404], [8.407, 6.15, 23.586], [6.693, 9.728, 21.885], [4.937, 8.677, 16.304], [6.566, 7.089, 17.824], [5.267, 4.742, 21.39], [0.935, 6.763, 15.72], [5.502, 1.068, 21.649], [5.588, 8.221, 19.184], [4.177, 8.006, 23.006], [1.867, 2.779, 21.879], [5.861, 8.07, 14.597], [2.69, 8.033, 21.592], [1.578, 9.73, 21.962], [4.92, 10.218, 18.963], [4.229, 0.82, 23.259], [3.153, 0.809, 19.243], [0.0, 8.089, 21.467], [9.599, 7.799, 23.163], [0.347, 6.21, 23.467], [5.267, 8.243, 21.271], [2.767, 4.571, 21.651], [1.901, 9.763, 19.809], [5.754, 1.51, 24.266], [7.283, 5.325, 18.539], [1.6, 9.878, 14.554], [8.624, 2.73, 23.967], [6.903, 6.098, 22.068], [3.98, 4.049, 19.734], [8.012, 0.64, 22.537], [2.628, 4.791, 18.49], [4.296, 4.707, 23.16], [0.553, 5.06, 19.022], [2.014, 5.229, 15.603], [2.249, 8.192, 16.557], [8.089, 4.943, 16.711], [3.453, 2.784, 23.329], [0.13, 3.71, 17.635], [6.986, 6.694, 20.165], [0.108, 3.244, 14.382], [5.525, 6.536, 23.442], [2.707, 0.915, 21.737], [1.66, 6.234, 21.897], [8.718, 2.967, 13.966], [10.052, 9.139, 18.108], [5.985, 4.063, 23.946], [7.477, 3.034, 18.692], [3.377, 9.838, 15.649], [9.818, 5.935, 14.93], [1.835, 8.118, 18.579], [6.814, 2.577, 23.027], [3.089, 4.24, 13.16], [7.581, 7.188, 15.2], [8.242, 0.615, 17.868], [2.775, 0.59, 17.359], [9.759, 1.321, 11.051], [5.989, 7.37, 12.485], [1.11, 4.816, 12.885], [5.295, 0.609, 12.631], [8.205, 2.307, 15.677], [1.87, 2.804, 16.058], [5.328, 4.868, 18.588], [8.929, 8.002, 19.732], [3.802, 1.284, 14.99], [10.481, 1.18, 17.021], [4.304, 6.982, 8.426], [8.364, 8.002, 11.466], [5.792, 1.47, 16.67], [4.136, 5.966, 16.817], [5.203, 4.787, 13.032], [0.565, 6.627, 17.69]]}, "notes_on_the_results": {"known_limit": "Where our DFT code holds a lanthanide's 4f shell in the core, it uses pslibrary's PAW files with an added f projector. That projector was set by agreement with VASP, so a repeat in VASP isn't wholly independent. "}, "run_times": ["melt and quench of 2 cells with the learned potential PET-MAD, 64 runs (164 atoms): 2,838 to 6,521 s each on 4 vCPUs (AMD EPYC, Intel Xeon).", "r²SCAN relaxation in our DFT code, 127 runs (164 atoms): 148 to 838 s each on 16 vCPUs (AMD EPYC, Intel Xeon).", "HSE06 single point in our DFT code, 4 runs (164 atoms): 502 to 893 s each on 16 vCPUs (AMD EPYC, Intel Xeon)."]}